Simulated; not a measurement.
{"formula": "FePt6Au", "space_group": "P4/mmm", "property": "magnetic moments under pressure", "method": {"name": "r²SCAN, from cells of slightly less and more volume with the shape and atoms relaxed, at 0 K", "program": "dft", "known_error": "In our tests of r²SCAN on three strongly magnetic metals, the net moment's fall with pressure was within 12% of the measured one in two of them, but three times too small in YFe₂, and in 29 crystals whose d ln m/d ln V was 1 or more, another meta-GGA found no magnetic order in half, and typically differed by a factor of two in the rest."}, "notes": ["The values leave out spin–orbit coupling.", "The remaining notes are on the crystal's structure and ground state.", "r²SCAN puts the magnetic metals Cr, Fe and Co too low in energy beside many of their compounds, so one that has been made can seem unstable, most of all where that element is among its competing phases.", "r²SCAN can give a metal moments that are too large, or that the real one lacks, and can choose the wrong order."], "structure": {"cell": {"a": 3.932, "c": 7.881}, "sites": [["Fe", "1a", 0, 0, 0], ["Pt", "1c", 0.5, 0.5, 0], ["Pt", "1d", 0.5, 0.5, 0.5], ["Pt", "4i", 0, 0.5, 0.2375], ["Au", "1b", 0, 0, 0.5]], "relaxed_in": "r²SCAN", "starting_structure": "a calculated one from the Alexandria database"}, "values": {"log_moment_slope_with_log_volume": 0.67, "hydrostatic_bulk_modulus_GPa": 241}, "ground_state": {"method": "r²SCAN", "program": "dft", "energy_above_hull_meV_per_atom": 32, "magnetic_order": "ferromagnetic"}, "notes_on_the_results": {"notes": ["With 2% less and more volume (steps of 0.02 in ln V), and the shape and atoms relaxed, in the same magnetic order, the pressure changes by +5.08 and −4.55 GPa, which is a bulk modulus of 241 GPa. Each 1% of volume changes a by 0.32% and c by 0.36%.", "The integral of the spin density's size, which is 0.71 μB per atom, changes by −1.33% when squeezed and by +1.34% when stretched, so d ln m/d ln V is 0.67. The net moment changes by −0.062 and +0.063 μB per formula unit."]}, "run_times": {"this_property": ["r²SCAN relaxation in a fixed cell, 7 runs (8 atoms, 810 k-points, spin-polarised): from 8 s (1 step) to 27 s (3 steps) on 16 vCPUs, summing to 1.9 min."]}}